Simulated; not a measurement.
{"formula": "Y2MgSe4", "space_group": "Fd-3m", "property": "point defect", "of": {"defect": "Br on Se's site"}, "method": {"name": "r²SCAN+rVV10 supercell at one k-point, searched from several starting structures in PBEsol, corrected for its size, and set against HSE06's band edges", "program": "VASP 6.6.1, with our DFT code for the band edges and the permittivity, and pydefect 0.10.1 for the correction", "known_error": "Twenty donors' levels were 0.15 eV from measured ones on average, but the seven deeper than 0.1 eV were 0.4 off and the worst 1.4; formation energies were 0.5 eV off for Schottky and Frenkel pairs, nearly all in halides, and a like calculation of neutral oxygen vacancies was 0.8 eV off."}, "notes": ["Charges from +1 to −1 were calculated, in a supercell of 56 atoms whose images lie 11.6 Å apart. There, at one mean-value k-point, away from Γ, VASP relaxed ten defect structures with PBEsol, and then, with r²SCAN+rVV10, the best at each charge that the defect held. A relaxation stops, often at its first step in the second functional, once it is predicted to gain under 4 meV more in the first or 8 meV in the second, and that gain is counted. One that runs out of steps may have up to 50 meV left. The size correction (after Kumagai and Oba) uses a static permittivity of 12.1.", "Only the nearest neighbours are listed, so longer bonds may be left out.", "The remaining notes are on the crystal's structure and ground state.", "The gap in r²SCAN+rVV10 is typically 20 to 30% too narrow, by our tests."], "caution": "Some of these results are doubtful; see the notes after them.", "structure": {"origin_choice": 2, "cell": {"a": 11.588}, "sites": [["Y", "16c", 0, 0, 0], ["Mg", "8b", 0.375, 0.375, 0.375], ["Se", "32e", 0.2459, 0.2459, 0.2459]], "relaxed_in": "r²SCAN+rVV10", "starting_structure": "a calculated one from the Materials Project"}, "values": {"host_band_gap_eV": 2.17, "stable_charges": [1, 0], "transition_levels": [{"charges": "+1/0", "above_valence_band_eV": 2.13, "below_conduction_band_eV": 0.04, "kind": "shallow donor"}], "formation_energy_with_fermi_level_at_valence_band_top_eV": {"+1": -1.61, "0": 0.52}, "formation_energy_with_fermi_level_in_mid_gap_eV": -0.53, "growth_for_these_energies": {"favours_the_defect": "most", "chemical_potentials_from_elements_at_0_K_eV": {"Br": -2.25, "Se": -2.32}, "in_equilibrium_with": ["the phases into which the crystal would decompose, in its place", "solid MgSe from the Materials Project", "solid Y₂Se₃ from the Materials Project", "solid MgBr₂ from the Materials Project", "solid Y₃Se₄ (structure by analogy)"]}}, "ground_state": {"method": "r²SCAN+rVV10", "program": "our DFT code", "energy_above_hull_meV_per_atom": 7, "magnetic_order": "none"}, "notes_on_the_results": {"notes": ["Aligned by the mean electrostatic potential, HSE06's valence-band top lies 0.29 eV below r²SCAN+rVV10's, and its conduction-band bottom 0.11 eV above r²SCAN+rVV10's, whose gap is 1.77 eV with the supercell's settings. Unless it is said below, a deep level stays put while those edges move, so its depth changes by that edge's shift.", "The level (+1/0) is shallow: no deeper state of its electron was found by a search that began in PBEsol, and a hydrogen-like model with a calculated band mass of 0.39 free-electron masses binds it by roughly 0.036 eV.", "At a charge of +1, it has 1 Mg at 2.77 Å and 3 Y at 3.04 Å, where Se had 1 Mg at 2.59 Å and 3 Y at 2.85 Å.", "These energies put the crystal 7 meV per atom above its competing phases of other formulas, which is within the functional's error, so it is taken as level with them, which narrows the chemical potentials' range or fixes them.", "At a charge of −1 the extra electrons spread widely from each of the search's usual starting structures that settled in PBEsol, whose conduction band lies too low. So four distorted starting structures were relaxed again at a k-point where that band lies 0.68 eV higher. None gave a settled structure with those electrons localised in the gap. A DX centre isn't ruled out.", "Br₂ is taken as no richer than at 1000 K and 1 bar, and all else is at 0 K. With the Fermi level less than 1.61 eV above the valence-band top its energy is below zero, so it would form until it had pushed the Fermi level back."]}, "run_times": {"this_property": ["Our DFT code, r²SCAN single point, 2 runs (14 atoms): 11 s (3×3×3 k-mesh) and 12 s (5×5×5 k-mesh) on 4 vCPUs (AMD EPYC).", "Our DFT code, r²SCAN single point with band energies, 3 runs (14 atoms): from 8 s (3×3×3 k-mesh, bands at 2 k-points) to 14 s (3×3×3 k-mesh, bands at 22 k-points) on 4 vCPUs (AMD EPYC), summing to 35 s.", "Our DFT code, HSE06 single point (14 atoms, 3×3×3 k-mesh): 29 s on 16 vCPUs (AMD EPYC).", "Our DFT code, r²SCAN DFPT Γ-point phonons, permittivity and Born charges with their ground state (14 atoms, 4×4×4 k-mesh, further k-points of its own for the field's response): 64 s on 16 vCPUs (AMD EPYC).", "pydefect, finite-size charge corrections, 9 runs: 2 to 3 s each on 4 vCPUs (AMD EPYC), summing to 19 s.", "Its runs, timed or not, include those on the perfect crystal, and any on an element, but not those behind its hull of competing phases."]}}